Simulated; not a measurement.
{"formula": "Y3AsTe2", "space_group": "P-3m1", "property": "Bader charges", "method": {"name": "r²SCAN+rVV10, with Bader's analysis of the density", "program": "our DFT code", "known_error": "In our tests on over 100 crystals, our DFT code's and VASP's mean charges of an element differed by 0.01 e in the median, and by about 0.3 e at most, in perchlorates, where our DFT code's match a calculation with all the electrons."}, "notes": ["A Bader charge is not an oxidation state: in a salt it's usually smaller, and in an alloy it also counts how the atoms share the space.", "Our own script averages the atoms' charges, and gives any maximum of the density on a bond between two like atoms of a non-metal or metalloid to those atoms.", "Electrons between the atoms, as in an electride, count as an atom's unless the density has a maximum there.", "The values leave out spin–orbit coupling."], "structure": {"cell": {"a": 4.233, "c": 10.598}, "sites": [["Y", "1a", 0, 0, 0], ["Y", "2d", "1/3", "2/3", 0.3584], ["As", "1b", 0, 0, 0.5], ["Te", "2d", "1/3", "2/3", 0.8262]], "relaxed_in": "r²SCAN+rVV10", "starting_structure": "a calculated one from the Open Quantum Materials Database"}, "values": {"mean_charges_e": {"Y": 1.69, "As": -2.03, "Te": -1.53}, "mean_basin_volumes_Å3": {"Y": 16.7, "As": 34.1, "Te": 40.2}}, "ground_state": {"method": "r²SCAN+rVV10", "program": "our DFT code", "energy_above_hull_meV_per_atom": 30, "magnetic_order": "none"}, "notes_on_the_results": {"notes": ["The remaining notes are on the crystal's structure and ground state.", "Another structure of this formula, one from Alexandria in space group C2/m, lies 17 meV per atom below the crystal."]}, "run_times": {"this_property": ["Our DFT code, r²SCAN+rVV10 single point with Bader charges (6 atoms, 576 k-points): 37 s on 4 vCPUs (Intel Xeon)."]}}